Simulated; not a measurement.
{"formula": "FeNi3", "space_group": "Pnma", "property": "electric field gradients and quadrupole couplings", "method": {"name": "r²SCAN", "program": "our DFT code", "known_error": "In our tests on 74 crystals, none a known magnet or with a U, 83 quadrupole couplings lay typically 10% from the measured ones, but small ones can be far off, and in four salts with nearly degenerate d orbitals Fe's Mössbauer splittings were mostly 1.6 to 3 times too large."}, "notes": ["The gradients are for atoms at rest. Vzz is the tensor's principal value of largest size. A coupling is the size of eQVzz/h, for the isotope's tabulated quadrupole moment Q (Stone, IAEA, INDC(NDS)-0833, 2021). A site's number counts its element's sites in the structure's order.", "The gradients are those of the magnetic state, whose order, uneven filling of the orbitals or slight distortion can give a site a gradient or an asymmetry that the structure's symmetry forbids. Where it makes a site's atoms differ, the largest is given. An NQR line leaves out the hyperfine field of that order, which would split it.", "The remaining notes are on the crystal's structure and ground state.", "r²SCAN puts the magnetic metals Cr, Fe and Co too low in energy beside many of their compounds, so one that has been made can seem unstable, most of all where that element is among its competing phases.", "r²SCAN can give a metal moments that are too large, or that the real one lacks, and can choose the wrong order."], "caution": "Some of these results are doubtful; see the notes after them.", "values": {"sites": {"Fe": {"Vzz_1e21_V_per_m2": 1.81, "asymmetry": 0.8}, "Ni1": {"Vzz_1e21_V_per_m2": -0.74, "asymmetry": 0.06, "Vzz_axis": "along a", "isotope": "61Ni", "quadrupole_coupling_size_MHz": 2.89, "highest_NQR_line_MHz": 1.44}, "Ni2": {"Vzz_1e21_V_per_m2": -1.02, "asymmetry": 0.42, "Vzz_axis": "at 30° to its shortest bond (to Ni)", "isotope": "61Ni", "quadrupole_coupling_size_MHz": 4.0, "highest_NQR_line_MHz": 2.06}}}, "structure": {"cell": {"a": 4.303, "b": 8.119, "c": 4.974}, "sites": [["Fe", "4c", 0.0814, 0.25, 0.1105], ["Ni", "4c", 0.0858, 0.25, 0.6177], ["Ni", "8d", 0.247, 0.0014, 0.3691]], "relaxed_in": "r²SCAN", "starting_structure": "a calculated one from the Alexandria database"}, "ground_state": {"method": "r²SCAN", "program": "our DFT code", "energy_above_hull_meV_per_atom": 87, "magnetic_order": "ferromagnetic"}, "notes_on_the_results": {"notes": ["At Ni1, a coarser mesh of k-points changes the gradient by 8%.", "At Ni2, a coarser mesh of k-points changes the gradient by 6%.", "By Löwdin's projections, Ni1's d orbitals hold 8.83 electrons, and dxy + dx²−y² − (dxz + dyz)/2 − dz² is −0.02, with z along the axis of Vzz; Ni2's d orbitals hold 8.81 electrons, and dxy + dx²−y² − (dxz + dyz)/2 − dz² is −0.03, with z along the axis of Vzz. These counts move charge from anions to cations, so they compare only between sites with like neighbours, and to about 0.03 electron. A positive imbalance makes Vzz more positive, but uneven p orbitals, which aren't counted, often outweigh it.", "The gradient at Ni1 and Ni2 is less sure than the known error says. In our repeats of gradients over 0.3 × 10²¹ V/m² that passed our other checks, our DFT code's and VASP's sizes differed by over a quarter at 17 of 48 sites of Ni and 12 of 44 of Ir, against 4% of all others.", "At Fe, a coarser mesh of k-points may change the gradient by up to a quarter, or by 0.04 × 10²¹ V/m² where it is small.", "The remaining notes are on the crystal's structure and ground state.", "The crystal lies 87 meV per atom above another structure of this formula, a measured one (COD 9013941) in space group Pm-3m."]}, "run_times": {"this_property": ["Our DFT code, r²SCAN single point with electric field gradients, 2 runs (16 atoms, spin-polarised): 77 s (480 k-points) and 1.9 min (1,080 k-points) on 16 vCPUs (AMD EPYC).", "Our DFT code, r²SCAN single point (16 atoms, 480 k-points, spin-polarised): 2.5 min on 16 vCPUs (Intel Xeon).", "Together these used 91 vCPU-minutes."]}}